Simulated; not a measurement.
{"formula": "RbInBr3", "space_group": "P-3", "property": "electric field gradients and quadrupole couplings", "method": {"name": "r²SCAN+rVV10", "program": "dft", "known_error": "In our tests on 74 crystals, 83 quadrupole couplings of various elements lay typically 10% from the measured ones, and within 25% four times in five, though small ones can be far off."}, "notes": ["The gradients are for atoms at rest. Vzz is the tensor's principal value of largest size. A coupling is the size of eQVzz/h, for the isotope's tabulated quadrupole moment Q (Stone, IAEA, INDC(NDS)-0833, 2021). A site's number counts its element's sites in the structure's order.", "Spin–orbit coupling is left out, which can move the gradients at and beside In. In our tests it moved some heavy elements' by next to nothing, and Bi's in Bi₂Se₃ by over half.", "The remaining notes are on the crystal's structure and ground state.", "The gap of a halide in r²SCAN+rVV10 is typically 25 to 35% too narrow, by our tests."], "caution": "The crystal's structure or ground state is in some doubt; see the notes after the results.", "values": {"sites": {"Rb1": {"Vzz_1e21_V_per_m2": 3.71, "asymmetry": 0.0, "isotope": "87Rb", "quadrupole_coupling_size_MHz": 12.0, "highest_NQR_line_MHz": 5.99}, "Rb2": {"Vzz_1e21_V_per_m2": -0.31, "asymmetry": 0.0, "isotope": "87Rb", "quadrupole_coupling_size_MHz": 1.0, "highest_NQR_line_MHz": 0.5}, "In1": {"Vzz_1e21_V_per_m2": -16.0, "asymmetry": 0.0, "isotope": "115In", "quadrupole_coupling_size_MHz": 298, "highest_NQR_line_MHz": 49.6}, "In2": {"Vzz_1e21_V_per_m2": -16.8, "asymmetry": 0.0, "isotope": "115In", "quadrupole_coupling_size_MHz": 314, "highest_NQR_line_MHz": 52.3}, "Br1": {"Vzz_1e21_V_per_m2": 28.1, "asymmetry": 0.03, "Vzz_axis": "towards a neighbouring In", "isotope": "79Br", "quadrupole_coupling_size_MHz": 210, "highest_NQR_line_MHz": 105}, "Br2": {"Vzz_1e21_V_per_m2": 28.5, "asymmetry": 0.09, "Vzz_axis": "towards a neighbouring In", "isotope": "79Br", "quadrupole_coupling_size_MHz": 212, "highest_NQR_line_MHz": 106}}}, "structure": {"cell": {"a": 8.669, "c": 10.901}, "sites": [["Rb", "2c", 0, 0, 0.227], ["Rb", "2d", "1/3", "2/3", 0.3708], ["In", "2d", "1/3", "2/3", 0.7444], ["In", "2d", "1/3", "2/3", 0.9953], ["Br", "6g", 0.0865, 0.3971, 0.118], ["Br", "6g", 0.1022, 0.3857, 0.624]], "relaxed_in": "r²SCAN+rVV10", "starting_structure": "a calculated one from the Open Quantum Materials Database"}, "ground_state": {"method": "r²SCAN+rVV10", "program": "dft", "energy_above_hull_meV_per_atom": 0, "magnetic_order": "none"}, "notes_on_the_results": {"notes": ["By Löwdin's projections, Br1's p orbital along the axis of Vzz holds 1.65 electrons, and the two across it 1.92 each on average; Br2's p orbital along the axis of Vzz holds 1.65 electrons, and the two across it 1.93 each on average. These counts move charge from anions to cations, so they compare only between sites with like neighbours, and to about 0.03 electron. In our tests such counts followed large changes of a gradient, but not always those of about 10%.", "The remaining notes are on the crystal's structure and ground state.", "Learned potentials relaxed some other structures of this formula and put them higher, and DFT didn't calculate them, so one may still be lower."]}, "run_times": {"this_property": ["r²SCAN+rVV10 single point with electric field gradients (20 atoms, 72 k-points): 15 s on 16 vCPUs (Intel Xeon).", "r²SCAN+rVV10 single point (20 atoms, 72 k-points): 18 s on 16 vCPUs (Intel Xeon).", "Together these used 8.8 vCPU-minutes."]}}